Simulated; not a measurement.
{"formula": "Hf2Fe9Al8", "space_group": "R-3m", "property": "electric field gradients and quadrupole couplings", "method": {"name": "r²SCAN", "program": "dft", "known_error": "In our tests on 74 crystals, none a known magnet or with a U, 83 quadrupole couplings lay typically 10% from the measured ones, but small ones can be far off, and in four salts with nearly degenerate d orbitals Fe's Mössbauer splittings were mostly 1.6 to 3 times too large."}, "notes": ["The gradients are for atoms at rest. Vzz is the tensor's principal value of largest size. A coupling is the size of eQVzz/h, for the isotope's tabulated quadrupole moment Q (Stone, IAEA, INDC(NDS)-0833, 2021). A site's number counts its element's sites in the structure's order.", "Spin–orbit coupling is left out, which can move the gradients at and beside Hf. In our tests it moved some heavy elements' by next to nothing, and Bi's in Bi₂Se₃ by over half.", "The gradients are those of the magnetic state, whose order, uneven filling of the orbitals or slight distortion can give a site a gradient or an asymmetry that the structure's symmetry forbids. Where it makes a site's atoms differ, the largest is given. An NQR line leaves out the hyperfine field of that order, which would split it.", "The remaining notes are on the crystal's structure and ground state.", "r²SCAN can give a metal moments that are too large, or that the real one lacks, and can choose the wrong order."], "caution": "Some of these results are doubtful; see the notes after them.", "values": {"sites": {"Hf": {"Vzz_1e21_V_per_m2": 9.39, "asymmetry": 0.0, "isotope": "177Hf", "quadrupole_coupling_size_MHz": 766, "highest_NQR_line_MHz": 164}, "Fe1": {"Vzz_1e21_V_per_m2": -6.11, "asymmetry": 0.3}, "Fe2": {"Vzz_1e21_V_per_m2": -6.74, "asymmetry": 0.28}, "Al1": {"Vzz_1e21_V_per_m2": 4.32, "asymmetry": 0.0, "Vzz_axis": "along c", "isotope": "27Al", "quadrupole_coupling_size_MHz": 15.3, "highest_NQR_line_MHz": 4.59}, "Al2": {"Vzz_1e21_V_per_m2": -3.51, "asymmetry": 0.76, "Vzz_axis": "along c", "isotope": "27Al", "quadrupole_coupling_size_MHz": 12.5, "highest_NQR_line_MHz": 3.43}}}, "structure": {"cell": {"a": 8.567, "c": 12.446}, "sites": [["Hf", "6c", 0, 0, 0.3689], ["Fe", "9d", 0.5, 0, 0.5], ["Fe", "18h", 0.1639, 0.8361, 0.4964], ["Al", "6c", 0, 0, 0.1253], ["Al", "18f", 0.3205, 0, 0]], "relaxed_in": "r²SCAN", "starting_structure": "a guess, made by putting other elements into another crystal's structure, and relaxing or resizing it with learned potentials"}, "ground_state": {"method": "r²SCAN", "program": "dft", "energy_above_hull_meV_per_atom": 0, "magnetic_order": "antiferromagnetic"}, "notes_on_the_results": {"notes": ["By Löwdin's projections, Al1's p orbital along the axis of Vzz holds 0.65 electrons, and the two across it 0.87 each on average; Al2's p orbital along the axis of Vzz holds 0.98 electrons, and the two across it 0.77 each on average. These counts move charge from anions to cations, so they compare only between sites with like neighbours, and to about 0.03 electron. In our tests such counts followed large changes of a gradient, but not always those of about 10%.", "At Hf, Fe1 and Fe2, a coarser mesh of k-points may change the gradient by up to a quarter, or by 0.04 × 10²¹ V/m² where it is small."]}, "run_times": {"this_property": ["r²SCAN single point with electric field gradients, 2 runs (38 atoms, spin-polarised): 42 s (100 k-points) and 60 s (6×6×6 k-mesh) on 16 vCPUs (AMD EPYC).", "r²SCAN single point (38 atoms, 200 k-points, spin-polarised): 76 s on 16 vCPUs (AMD EPYC).", "Together these used 47 vCPU-minutes."]}}